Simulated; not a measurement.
{"formula": "Ca3Cu3(AsO4)4", "space_group": "P2_1/c", "property": "magnetic ground state among collinear orders", "method": {"name": "r²SCAN", "program": "dft", "known_error": "On insulators without a U in our tests, it told rightly whether a magnet has a net moment or is an antiferromagnet in 124 of 135, missed measured ordered moments by 0.4 μB on average, and gave an order to 9 of 22 that really have none. Its competing phases and elements may have used one too. Put on one zero, their energies agreed within 0.13 meV per atom in nine of ten, but about one magnetic run in fifty ended in another state."}, "notes": ["The moments are spins alone, and a site's is that within a sphere whose radius is about 0.4 of its atom's shortest bond.", "A label such as Cu1 counts that element's sites, in the structure's order."], "caution": "Some of these results are doubtful; see the notes after them.", "structure": {"cell": {"a": 9.106, "b": 5.042, "c": 16.767, "beta": 116.9}, "sites": [["Ca", "2a", 0, 0, 0], ["Ca", "4e", 0.3055, 0.0342, 0.2679], ["Cu", "2d", 0.5, 0, 0.5], ["Cu", "4e", 0.2081, 0.528, 0.3809], ["As", "4e", 0.0398, 0.514, 0.1595], ["As", "4e", 0.4357, 0.5105, 0.5939], ["O", "4e", 0.0353, 0.6535, 0.6438], ["O", "4e", 0.106, 0.1518, 0.5965], ["O", "4e", 0.1452, 0.5884, 0.8501], ["O", "4e", 0.1911, 0.0453, 0.766], ["O", "4e", 0.2529, 0.5685, 0.5043], ["O", "4e", 0.4192, 0.1974, 0.9216], ["O", "4e", 0.4384, 0.6188, 0.6878], ["O", "4e", 0.4994, 0.1906, 0.6009]], "relaxed_in": "r²SCAN", "starting_structure": "a measured one from the Crystallography Open Database"}, "values": {"magnetic_order": "ferrimagnetic", "kind_of_order_is_decided_in_this_method": false, "net_moment_μB_per_formula_unit": 1.0, "magnetisation_T": 0.034, "site_moments_μB": {"Cu1": -0.67, "Cu2": 0.68, "O3": 0.05, "O4": 0.07, "O5": 0.05, "O8": -0.07}, "list_of_orders": [{"order": "the ground state's order (spins opposed in all of the Cu1–Cu2 pairs at 3.46 Å, all at 3.65 Å, none of the Cu2–Cu2 pairs at 4.99 Å and none at 6.63 Å)", "energy_meV_per_magnetic_atom": -14.4}, {"order": "spins opposed in all of the Cu1–Cu2 pairs at 3.46 Å, all at 3.65 Å, none of the Cu2–Cu2 pairs at 4.99 Å and all at 6.63 Å", "energy_meV_per_magnetic_atom": -14.4}, {"order": "spins opposed in all of the Cu1–Cu2 pairs at 3.46 Å, all at 3.65 Å, all of the Cu2–Cu2 pairs at 4.99 Å and all at 6.63 Å", "energy_meV_per_magnetic_atom": -14.3}, {"order": "parallel spins", "energy_meV_per_magnetic_atom": 0}]}, "ground_state": {"method": "r²SCAN", "program": "dft", "energy_above_hull_meV_per_atom": 7}, "notes_on_the_results": {"notes": ["By their coarse meshes of k-points, the list's energies can be several meV off.", "The magnetic order is undecided, since the lowest states are too close to rank with confidence. One of them has opposed spins and no net moment, and the values are for another. Spins are opposed in all of the Cu1–Cu2 pairs at 3.45 Å and in all at 3.65 Å.", "This is the lowest state found from 21 collinear starts. The list's distances and energies, per Cu, are from rougher runs with fewer k-points, on the structure relaxed from parallel spins. With the two compared states relaxed and with the full k-points, this state lies 15.2 meV per Cu below parallel spins. The list leaves out further states, from −14.3 up.", "Without a U, the gap in r²SCAN of a compound with moments on an open d shell can be several times too narrow."]}}